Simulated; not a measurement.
{"formula": "Zn2TeS", "space_group": "Cm", "property": "point defect", "of": {"defect": "S vacancy", "site": ["S", "2a", 0.921, 0, 0.275]}, "method": {"name": "r²SCAN supercell at one k-point, searched from several starting structures in PBEsol, corrected for its size, and set against HSE06's band edges", "program": "VASP 6.6.1, with our DFT code for the band edges and the permittivity, and pydefect 0.10.1 for the correction", "known_error": "Seven anion vacancies' levels were 0.6 eV from measured ones on average; formation energies were 0.5 eV off for Schottky and Frenkel pairs, nearly all in halides, and a like calculation of neutral oxygen vacancies was 0.8 eV off."}, "notes": ["The remaining notes are on the crystal's structure and ground state.", "The gap in r²SCAN is typically 20 to 30% too narrow, by our tests."], "caution": "Some of these results are doubtful; see the notes after them.", "values": {"host_band_gap_eV": 2.1, "stable_charges": [2, 0, -2], "further_charges_may_be_stable": true, "transition_levels": [{"charges": "+2/0", "above_valence_band_eV": 0.86, "below_conduction_band_eV": 1.24}, {"charges": "0/-2", "above_valence_band_eV": 1.48, "below_conduction_band_eV": 0.62}], "formation_energy_with_fermi_level_at_valence_band_top_eV": {"+2": 0.14, "0": 1.86, "-1": 3.44, "-2": 4.82, "-3": 7.61}, "formation_energy_with_fermi_level_in_mid_gap_eV": 1.86, "growth_for_these_energies": {"favours_the_defect": "most", "chemical_potentials_from_elements_at_0_K_eV": {"S": -1.96}, "in_equilibrium_with": ["the phases into which the crystal would decompose, in its place", "elemental Zn", "solid ZnS from the Materials Project"]}, "opposite_growth": {"chemical_potentials_from_elements_at_0_K_eV": {"S": -0.83}, "in_equilibrium_with": ["the phases into which the crystal would decompose, in its place", "elemental Te", "solid ZnS from the Materials Project", "solid ZnTe from the Materials Project"], "adds_to_formation_energy_eV": 1.14}}, "structure": {"cell": {"a": 13.464, "b": 4.078, "c": 7.037, "beta": 100.39}, "sites": [["Zn", "2a", 0, 0, 0], ["Zn", "2a", 0.2278, 0, 0.748], ["Zn", "2a", 0.4718, 0, 0.4433], ["Zn", "2a", 0.7437, 0, 0.2031], ["Te", "2a", 0.4256, 0, 0.7915], ["Te", "2a", 0.6692, 0, 0.5256], ["S", "2a", 0.1784, 0, 0.0482], ["S", "2a", 0.921, 0, 0.275]], "relaxed_in": "r²SCAN", "starting_structure": "a calculated one from the Alexandria database"}, "ground_state": {"method": "r²SCAN", "program": "our DFT code", "energy_above_hull_meV_per_atom": 50, "magnetic_order": "none"}, "notes_on_the_results": {"notes": ["Charges from +2 to −4 were calculated, in a supercell of 48 atoms whose images lie 10.7 Å apart. There, at one mean-value k-point, away from Γ, VASP relaxed 20 defect structures with PBEsol, and then, with r²SCAN, the best at each charge that the defect held. A relaxation stops, often at its first step in the second functional, once it is predicted to gain under 4 meV more in the first or 8 meV in the second, and that gain is counted. One that runs out of steps may have up to 50 meV left. The size correction (after Kumagai and Oba) uses a static permittivity of 9.8 to 10.2 by axis. Of two sites it is on the one that is lowest at a charge of +2, by 0.11 eV in PBEsol. Its other charges were started only there, and on another site its levels may differ.", "Aligned by the mean electrostatic potential, HSE06's valence-band top lies 0.29 eV below r²SCAN's, and its conduction-band bottom 0.19 eV above r²SCAN's, whose gap is 1.61 eV with the supercell's settings. These values leave out spin–orbit coupling, which narrows the ground state's gap by 0.10 eV. Unless it is said below, a deep level stays put while those edges move, so its depth changes by that edge's shift.", "The level (+2/0) takes more than one electron at once (negative U), and there the charge +1 lies 0.40 eV higher with its electron self-trapped (and its self-interaction taken out). The level (0/−2) takes more than one electron at once, but there the charge −1 lies 0.10 eV higher, so near that a negative U isn't shown.", "At a charge of +2, its 4 nearest Zn (at first 2.35 to 2.39 Å away) move about 0.7 Å outwards. At a charge of 0, its 4 nearest Zn (at first 2.35 to 2.39 Å away) move by up to 0.8 Å outwards and 0.6 Å inwards. At a charge of −2, one Zn atom nearby moves 1.2 Å, and then has 1 Zn at 2.39 Å, 1 S at 2.48 Å and 1 Te at 2.75 Å, while one other Zn atom moves 0.9 Å towards the site.", "These energies put the crystal 50 meV per atom above its competing phases of other formulas, so it is taken as level with them, which narrows the chemical potentials' range or fixes them.", "The following capture's numbers are only for information, and aren't settled, since one of its two states is never stable. At a charge of +1 the defect can capture a hole from the valence-band top, which frees 1.26 eV. The atoms then move, by 7.4 amu^½ Å in mass-weighted distance, and give 1.00 eV to phonons, so the emission peaks at 0.25 eV. Of that relaxation, 0.12 eV is the correction for the cell's size, mostly for the ions' polarisation beyond it. The motion and its forces are only those within the cell. By the forces that set off that motion, the phonons' mean energy is 15 meV, and so the Huang–Rhys factor is 66. That makes the band 0.29 eV wide at half its height in the cold, and 0.54 eV at 300 K. The two states' parabolas cross 0.02 eV up, which is the classical barrier to capture without light. Any error in HSE06's gap passes into these energies. This capture is at the level (+2/+1), 1.26 eV above the valence-band top and 0.84 eV below the conduction-band bottom. That isn't among the levels above, since the state at a charge of +1 misses being stable by 0.40 eV where it comes nearest. In that state the electron traps itself. 40% of its orbital is on one Zn, with 11% on one Te and 15% in all on two S nearby. The Zn's 2 bonds to S, of 2.29 Å, lengthen by 0.19 Å, and its bond to Te, of 2.54 Å, lengthens by 0.15 Å. The Zn moves 0.80 Å relative to those neighbours.", "With the Fermi level at the valence-band top, the formation energy is 1.40 eV at a charge of +1 and 10.49 eV at −4. By these runs those charges are never stable, and in a larger cell the defect may not keep −4.", "No growth is in equilibrium with so unstable a crystal. Its own atoms' chemical potentials are on average 0.05 eV higher than those that are used, and one element's may be many times that, which would shift the formation energies, but not the levels.", "The size correction reaches 1.9 eV, so the energy at a charge of −3 is less sure. Only the nearest neighbours are listed, so longer bonds may be left out."]}, "run_times": {"this_property": ["Our DFT code, r²SCAN single point (8 atoms, 60 k-points): 5 s on 4 vCPUs (Intel Xeon 6975P-C).", "Our DFT code, HSE06 single point with band energies (8 atoms, 64 k-points, bands at 1 k-point): 79 s on 16 vCPUs (AMD EPYC).", "Our DFT code, r²SCAN single point with band energies (8 atoms, 96 k-points, bands at 4 k-points): 18 s on 4 vCPUs (Intel Xeon Platinum 8488C).", "Our DFT code, r²SCAN DFPT Γ-point phonons, permittivity and Born charges with their ground state (8 atoms, 80 k-points, 640-point k-mesh for the density and further k-points of its own for the field's response): 95 s on 16 vCPUs (AMD EPYC).", "pydefect, finite-size charge corrections, 28 runs: 2 to 4 s each on 4 vCPUs, summing to 63 s.", "Its runs, timed or not, include those on the perfect crystal, and any on an element, but not those behind its hull of competing phases."]}}